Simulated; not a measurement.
{"formula": "BeTe", "space_group": "F-43m", "property": "elastic stiffness", "method": {"name": "r²SCAN, from the stresses under strains of about 1% with the atoms relaxed, at 0 K", "program": "dft", "known_error": "In our tests of r²SCAN on semiconductors and insulators without moments, the bulk modulus was typically 6% from the measured one (167 crystals), and the shear modulus 4%, mostly too high (57)."}, "notes": ["The constants are the independent ones, in Voigt's notation.", "The first three moduli are a polycrystal's, as Hill's means of Reuss's and Voigt's bounds, and they give the sound speeds and the Debye temperature. The hydrostatic bulk modulus is a single crystal's, in the limit of zero pressure. The minimum conductivity is Cahill's estimate of what vibrations alone would carry in the same solid fully disordered, at high temperature, and isn't the crystal's.", "An elastically stable crystal can still have unstable vibrations.", "The values leave out spin–orbit coupling.", "The remaining notes are on the crystal's structure and ground state.", "The gap in r²SCAN is typically 20 to 30% too narrow, by our tests.", "With spin–orbit coupling a gap in r²SCAN is usually too narrow, so it needn't be nearer the real one than the gap without."], "values": {"bulk_modulus_GPa": 59.3, "shear_modulus_GPa": 42.7, "young_modulus_GPa": 103, "poisson_ratio": 0.21, "elastically_stable": true, "elastic_constants_GPa": {"C11": 101, "C12": 38.3, "C44": 52.3}, "density_g_per_cm3": 5.01, "hydrostatic_bulk_modulus_GPa": 59.3, "bulk_modulus_bounds_GPa": [59.3, 59.3], "shear_modulus_bounds_GPa": [41.4, 44.0], "universal_anisotropy_index": 0.31, "bulk_over_shear_modulus": 1.39, "young_moduli_along_x_y_z_GPa": [80.3, 80.3, 80.3], "linear_compressibilities_along_x_y_z_per_TPa": [5.62, 5.62, 5.62], "longitudinal_sound_speed_km_per_s": 4.82, "transverse_sound_speed_km_per_s": 2.92, "mean_sound_speed_km_per_s": 3.23, "debye_temperature_K": 340, "minimum_lattice_thermal_conductivity_W_per_m_K": 0.74}, "measured": ["The measured bulk modulus is 66.8 GPa (quoted by Rai et al., Fizika i Tekhnika Poluprovodnikov, 2014).", "Crystals usually soften as they warm, so a modulus that is measured at room temperature tends to lie below the true one at 0 K.", "Measured on BeTe (F-43m): C11 89 GPa (film, Raman frequencies of folded acoustic phonons).", "Measured: bulk modulus 66.8 GPa (zinc blende (B3), powder, 300 K).", "Measured: bulk modulus 66.8 GPa.", "Measured: density 5.09 g/cm³ (zincblende, calculated density).", "Measured: density 5.09 g/cm³.", "Measured: density 5.09 g/cm³ (zincblende, calculated (X-ray) density)."], "structure": {"cell": {"a": 5.658}, "sites": [["Be", "4a", 0, 0, 0], ["Te", "4c", 0.25, 0.25, 0.25]], "relaxed_in": "r²SCAN", "starting_structure": "a calculated one from the Materials Project"}, "ground_state": {"method": "r²SCAN", "program": "dft", "energy_above_hull_meV_per_atom": 0, "magnetic_order": "none"}, "run_times": {"this_property": ["r²SCAN relaxation in a fixed cell for the elastic constants, 2 runs (2 atoms, 7×7×7 k-mesh, 3 steps): 22 to 24 s each on 4 vCPUs (Intel Xeon)."]}}